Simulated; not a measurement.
{"formula": "Ag2HgSiSe4", "space_group": "I-42m", "property": "electric field gradients and quadrupole couplings", "method": {"name": "r²SCAN+rVV10", "program": "dft", "known_error": "These runs use's own PAW data, which differ from the ground state's."}, "notes": ["The gradients are for atoms at rest. Vzz is the tensor's principal value of largest size. A coupling is the size of eQVzz/h, for the isotope's tabulated quadrupole moment Q (Stone, IAEA, INDC(NDS)-0833, 2021).", "Spin–orbit coupling is left out, which can move the gradients at and beside Hg. In our tests it moved some heavy elements' by next to nothing, and Bi's in Bi₂Se₃ by over half.", "We haven't compared a gradient at Hg with measurement, so the known error doesn't cover it.", "The remaining notes are on the crystal's structure and ground state.", "The ground state's two gaps alone don't show whether spin–orbit coupling has inverted the bands.", "r²SCAN+rVV10 puts Cu's and Ag's filled d levels too high, so such a compound's gap is typically 0.6 to 1.1 eV too narrow, and can close."], "caution": "Some of these results are doubtful; see the notes after them.", "values": {"sites": {"Ag": {"Vzz_1e21_V_per_m2": -4.07, "asymmetry": 0.0}, "Hg": {"Vzz_1e21_V_per_m2": 16.5, "asymmetry": 0.0, "Vzz_axis": "along c", "isotope": "201Hg", "quadrupole_coupling_size_MHz": 155, "highest_NQR_line_MHz": 77.4}, "Si": {"Vzz_1e21_V_per_m2": -0.2, "asymmetry": 0.0}, "Se": {"Vzz_1e21_V_per_m2": 22.9, "asymmetry": 0.85}}}, "structure": {"cell": {"a": 5.827, "c": 11.976}, "sites": [["Ag", "4d", 0, 0.5, 0.25], ["Hg", "2a", 0, 0, 0], ["Si", "2b", 0, 0, 0.5], ["Se", "8i", 0.22, 0.22, 0.3834]], "relaxed_in": "r²SCAN+rVV10", "starting_structure": "a calculated one, made by putting other elements into a structure from the Materials Project or the Crystallography Open Database and relaxing it with the learned potential PET-OMat"}, "ground_state": {"method": "r²SCAN+rVV10", "program": "dft", "energy_above_hull_meV_per_atom": 29, "magnetic_order": "none"}, "notes_on_the_results": {"notes": ["Where the asymmetry is near 1, Vzz's sign and axis say little."]}, "run_times": {"this_property": ["r²SCAN+rVV10 single point with electric field gradients (8 atoms, 200 k-points): 28 s on 4 vCPUs (Intel Xeon)."]}}